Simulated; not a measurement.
{"series": "Films of Zr4Al3 (space group P6/mmm) with diffuse faces", "what_changes": "the face and the current's direction", "about": "These values are gathered from the members' own records, and the series may have further members that aren't given here. A pair of members is compared in the methods that have both. The methods disagree on it if two put it in opposite orders, each by more than any stated margin, and it's otherwise too close to tell if one is within that margin. Signs are counted likewise. A percentage is null where the mean size is within the margin. Agreement between methods doesn't show that they're right.", "quantities": [{"quantity": "the resistivity at 10 nm and 295 K, in µΩ cm", "methods_and_checks": ["Plane-wave PAW DFT, on perfect crystals, each at its functional's own 0 K lattice. Each film or square line is a flawless single crystal at 295 K, with the bulk's bands, and with walls that are assumed to scatter every electron diffusely. Grain boundaries, liners, surface states and confinement are left out, so the narrowest widths only show that model's limit. It's solved in the relaxation-time approximation, in which each state takes the transport time of the nearest patch of the Fermi surface in the bulk's full Boltzmann solution for scattering by phonons. A mean is over 192 evenly spread orientations, as for long grains in series. This model passed its lab check on elemental metals' films. With diffuse faces the main method differed from 16 measured rises in resistivity of thin single-crystal films, of 6 elemental metals and nearly all from one laboratory, by 39% on average (12 too low), where our limit for passing is 50%, and gave about half of the one magnet's. It differed from 12 less certain values by a factor of 1.5 on average. An earlier study of this model missed a stricter limit on more films. Lines are unchecked. No compound has a firm check. The indices count a conventional cell whose a, b and c are 5.44, 5.44 and 5.38 Å."], "members": [{"member": "(0001), with the current along [11-20]", "r²SCAN": 35.6, "PBEsol": 38.4, "RPBE": 40.2, "r²SCAN with spin–orbit coupling": 35.8}, {"member": "(0001), with the current at right angles to [11-20]", "r²SCAN": 35.6, "PBEsol": 38.4, "RPBE": 40.2, "r²SCAN with spin–orbit coupling": 35.8}, {"member": "(10-10), with the current along [0001]", "r²SCAN": 16.5, "PBEsol": 17.8, "RPBE": 18.3, "r²SCAN with spin–orbit coupling": 16.5}, {"member": "(10-10), with the current at right angles to [0001]", "r²SCAN": 42.2, "PBEsol": 43.4, "RPBE": 46.5, "r²SCAN with spin–orbit coupling": 42.4}, {"member": "(11-20), with the current along [0001]", "r²SCAN": 16.5, "PBEsol": 17.8, "RPBE": 18.3, "r²SCAN with spin–orbit coupling": 16.5}, {"member": "(11-20), with the current at right angles to [0001]", "r²SCAN": 40.7, "PBEsol": 42.3, "RPBE": 45.0, "r²SCAN with spin–orbit coupling": 40.9}, {"member": "(10-11), with the current along [-12-10]", "r²SCAN": 40.6, "PBEsol": 42.1, "RPBE": 45.0, "r²SCAN with spin–orbit coupling": 40.8}, {"member": "(10-11), with the current at right angles to [-12-10]", "r²SCAN": 34.8, "PBEsol": 35.4, "RPBE": 37.4, "r²SCAN with spin–orbit coupling": 35.0}], "agreement": {"margin": 0.3, "all methods": {"on_each_member's_sign": {"agree": 8, "disagree": 0}, "on_each_pair's_order": {"agree": 25, "disagree": 0, "too_close_to_tell": 3}}, "PBEsol against r²SCAN": {"on_each_member's_sign": {"agree": 8, "disagree": 0}, "on_each_pair's_order": {"agree": 25, "disagree": 0, "too_close_to_tell": 3}, "mean_difference": 1.64, "mean_absolute_difference_as_percent_of_the_mean_size": 5.0, "mean_absolute_difference_in_changes_between_members_as_percent_of_their_mean_size": 7.7}, "RPBE against r²SCAN": {"on_each_member's_sign": {"agree": 8, "disagree": 0}, "on_each_pair's_order": {"agree": 25, "disagree": 0, "too_close_to_tell": 3}, "mean_difference": 3.55, "mean_absolute_difference_as_percent_of_the_mean_size": 10.8, "mean_absolute_difference_in_changes_between_members_as_percent_of_their_mean_size": 12.3}, "r²SCAN with spin–orbit coupling against r²SCAN": {"on_each_member's_sign": {"agree": 8, "disagree": 0}, "on_each_pair's_order": {"agree": 25, "disagree": 0, "too_close_to_tell": 3}, "mean_difference": 0.15, "mean_absolute_difference_as_percent_of_the_mean_size": 0.5, "mean_absolute_difference_in_changes_between_members_as_percent_of_their_mean_size": 0.8}}}]}